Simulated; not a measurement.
{"title": "Later ligand exchange, on amorphous SiO₂ with 4.1 OH per nm²: first GaMe₃ binds at O–H and loses Me as CH₄; then the grafted group loses Me as CH₄ to another O–H; and in this step the grafted group loses Me as CH₄ to another O–H", "sort": "later ligand exchange", "process": "Steps of this sort occur in a precursor's half-cycle of atomic layer deposition. These molecules and this surface are one of many combinations that were calculated for comparison, and need not be a working process.", "equation": "O–H* + (O)₂GaMe* → (O)₃Ga* + CH₄", "notation": "A star marks what is bound to the surface. The atoms before a grafted atom count the surface's hydrogens that its ligands have taken, and it may be bonded to more. Me is methyl.", "surface": "amorphous SiO₂ with 4.1 OH per nm², carrying the product of O–H* + GaMe₃ → O–GaMe₂* + CH₄, and then of O–H* + O–GaMe₂* → (O)₂GaMe* + CH₄. Its Ga atom is bonded to two O of the face's own", "molecules": ["GaMe₃, trimethylgallium (TMGa)", "CH₄, methane"], "series": [{"series": "on several surfaces: first GaMe₃ binds at X–H and loses Me as CH₄; then the grafted group loses Me as CH₄ to another X–H; and in this step the grafted group loses Me as CH₄ to another X–H", "what_changes": "the surface", "here": "amorphous SiO₂ with 4.1 OH per nm²"}, {"series": "on amorphous SiO₂ with 4.1 OH per nm²: first MMe₃ binds at O–H and loses Me as CH₄; then the grafted group loses Me as CH₄ to another O–H; and in this step the grafted group loses Me as CH₄ to another O–H", "what_changes": "the central atom M", "here": "Ga"}, {"series": "on amorphous SiO₂ with 4.1 OH per nm²: first GaL₃ binds at O–H and loses L as HL; then the grafted group loses L as HL to another O–H; and in this step the grafted group loses L as HL to another O–H", "what_changes": "the ligand L", "here": "Me"}, {"series": "on amorphous SiO₂ with 4.1 OH per nm²: GaMe₃ loses one Me after another, the first as it arrives from the gas", "what_changes": "the number of ligands already lost", "here": 2}], "method": {"slab": "The slab was cut from a glass that the learned potential PET-MAD-S 1.6 quenched from the melt, and that r²SCAN+rVV10 relaxed to zero stress. Its lower part is held, and the cut bonds there are capped with H or OH. That potential chose which silanols to condense, and annealed the top, and r²SCAN+rVV10 then chose among several forms. This is one patch of 1.5 nm² of one glass, whose sites differ from each other and from other patches'. It has strained small rings, and hollows about 5 Å deep. The first exchange was kept to silanols with another Si's within 3.2 Å, so that a second is in reach. For this record DFT relaxed all but the 34 held atoms of the slab's 104 (GaSi₂₉CH₁₃O₆₀), in a periodic cell of 12.05 by 12.04 Å at 91° (1.45 nm²) that is 25 Å high.", "dft": "Plane-wave PAW DFT in our DFT code, with a cutoff of 540 eV (around which the plane waves fade out), the Γ point alone, Gaussian smearing of 0.01 eV and a dipole correction. Each gas is one molecule in a box, at the same cutoff. Structures were converged on r²SCAN+rVV10's own forces, to 0.03 eV/Å unless a doubt says otherwise, by our optimiser, in which a learned potential only chooses the next point. Each energy is then a single point with a search for lower electronic states, magnetic ones included. The values in HSE06-D3(BJ), rev-vdW-DF2, RPBE and ωB97M-V are such single points on r²SCAN+rVV10's structures, and not those methods' own minima or saddles. RPBE has no dispersion term, so can put a state that dispersion binds, as it does a large adsorbed molecule, far too high.", "search": "Paths were searched with the potential PET-MAD (PET-MAD-S 1.6, learned from r²SCAN without spin), with D3(BJ) added. From 2 choices of reacting atoms it relaxed 210 poses with the bonds half made, tried to climb from 22 of them to saddles, and drove the bonds from 20 other starts, and found 26 paths, repeats included. A second learned potential made 129 further searches for saddles. 5 of the lowest paths were then tried in DFT. The record gives one that runs downhill from the gas if there is one, and otherwise the lowest, preferring those without side reactions. Each saddle has a negative curvature in DFT, and was followed down on both sides. A lower path, or another reaction altogether, may exist.", "clusters": "A value “on a cluster” is the slab's in ωB97M-V, plus the named method's less ωB97M-V's on CH7GaO5Si, which is cut from each structure around the reacting atoms, with H on its 3 cut bonds. A gas is its own cluster. Those runs are our DFT code's, all-electron and scalar-relativistic, with the functionals in x2c-TZVPPall with added diffuse functions, and with no counterpoise correction. CCSD(T) is on restricted Hartree–Fock orbitals, with a frozen core and frozen natural orbitals, in x2c-TZVPPall, and MP2 adds the step to x2c-QZVPPall with diffuse functions, without extrapolating. Whatever the cluster leaves out, such as most of a molecule's binding by dispersion, stays the hybrid's. As a test of the cut, the change from r²SCAN+rVV10 to ωB97M-V in the barrier differs by 0.03 eV between cluster and slab, or 1% of that value.", "zero_point_terms": "They are harmonic, from the vibrations of 10 atoms at and around the reacting bonds, with all the others held. Each is for r²SCAN+rVV10's own states, and needn't suit a method whose value is between others.", "warnings": "The optimiser's points go through the program's interface for dynamics, which can warn of a trajectory's energy whenever the search jumps to an unrelated structure. A real change of electronic state at a given structure shows against its single point, and is then listed as a doubt."}, "known_errors": ["This sort of step missed our check against measurements. Against 4 measured apparent activation energies, of silanes with silica's OH and of water with Al–CH₃, with zero-point terms added, r²SCAN+rVV10 was off by 0.27 eV on average (31% of their mean size), and too low in 2. On the same structures the error was 0.26 eV (30%) in HSE06-D3(BJ), 0.28 eV (33%) in rev-vdW-DF2, 0.48 eV (56%) in RPBE. Of 5 differences over 0.3 eV between those cases, r²SCAN+rVV10 had the right sign in 3, and was off by 0.45 eV (55%) on average. One reference was measured in supercritical CO₂, and one is our slope through two measured rates. No barrier of a metal precursor, or on a nitride, was checked. As a rough test of energies, one molecule's ligand exchanges in r²SCAN+rVV10 released this share of a whole cycle's measured heat, which includes the film's condensation: 72% for Al₂O₃.", "In 97 random steps of this kind, searched with one potential, a second search with twice the tries found a path more than 0.1 eV lower, or one with no barrier, in 16, where barriers averaged 0.9 eV. Three slower ones hadn't ended, and neither search can find a mechanism that wasn't among its routes.", "On our structures, mostly of non-metals, VASP's single points repeated 133 of r²SCAN+rVV10's barriers to 0.008 eV on average (1% of their mean size), and 159 reaction energies to 0.012 eV (1%). A finer k-mesh moved such values by under 0.01 eV on average (under 1%), and by 0.17 eV at most.", "Energies are electronic ones, extrapolated to no smearing, with no zero-point, thermal or entropy terms and no spin–orbit coupling. They hold for this slab and coverage, and the slab's size wasn't varied for this case."], "doubts": ["Some of these results are doubtful; see the notes after them."], "reacting_bonds": {"site_and_mechanism": "at an OH bonded to one Si, with that group's own hydrogen", "bonds_to_form": ["H95–C101", "Ga100–O94"], "bonds_to_break": ["O94–H95", "Ga100–C101"]}, "outcome": "One saddle was found on the path.", "values": [{"quantity": "barrier", "definition": "The energy of the saddle less that of the surface before the step.", "eV": {"r²SCAN+rVV10": 2.27, "CCSD(T) on a cluster": 2.5, "HSE06-D3(BJ)": 2.39, "rev-vdW-DF2": 2.26, "RPBE": 2.28, "ωB97M-V": 2.49}, "agreement": "The slab's 4 methods with dispersion span 0.23 eV, or 10% of r²SCAN+rVV10's value.", "zero_point_term_to_add_eV": {"r²SCAN+rVV10": -0.12}}, {"quantity": "reverse barrier", "definition": "The energy of the saddle less that of the path's end.", "eV": {"r²SCAN+rVV10": 1.11, "CCSD(T) on a cluster": 1.31, "HSE06-D3(BJ)": 1.11, "rev-vdW-DF2": 1.08, "RPBE": 1.06, "ωB97M-V": 1.26}, "agreement": "The slab's 4 methods with dispersion span 0.18 eV, or 16% of r²SCAN+rVV10's value.", "zero_point_term_to_add_eV": {"r²SCAN+rVV10": -0.11}}, {"quantity": "reaction energy", "definition": "The energy of the products apart less that of the surface before the step. It's negative where the step releases energy. The surface after was relaxed from this path's end, and may not be in its lowest form.", "eV": {"r²SCAN+rVV10": 1.45, "CCSD(T) on a cluster": 1.44, "HSE06-D3(BJ)": 1.55, "rev-vdW-DF2": 1.37, "RPBE": 1.09, "ωB97M-V": 1.49}, "agreement": "The slab's 4 methods with dispersion agree on the sign, and span 0.18 eV, or 12% of r²SCAN+rVV10's value. RPBE, without dispersion, has the same sign as r²SCAN+rVV10.", "zero_point_term_to_add_eV": {"r²SCAN+rVV10": -0.06}}, {"quantity": "reaction energy before anything leaves", "definition": "The energy of the path's end less that of the surface before the step.", "eV": {"r²SCAN+rVV10": 1.16, "CCSD(T) on a cluster": 1.19, "HSE06-D3(BJ)": 1.28, "rev-vdW-DF2": 1.19, "RPBE": 1.21, "ωB97M-V": 1.23}, "agreement": "The slab's 4 methods with dispersion agree on the sign, and span 0.12 eV, or 10% of r²SCAN+rVV10's value. RPBE, without dispersion, has the same sign as r²SCAN+rVV10.", "zero_point_term_to_add_eV": {"r²SCAN+rVV10": -0.01}}, {"quantity": "desorption energy of what leaves", "definition": "The energy of the products apart less that of the path's end. It includes the surface's relaxation afterwards, and no barrier to it was searched for.", "eV": {"r²SCAN+rVV10": 0.28, "CCSD(T) on a cluster": 0.24, "HSE06-D3(BJ)": 0.27, "rev-vdW-DF2": 0.18, "RPBE": -0.12, "ωB97M-V": 0.27}, "agreement": "The slab's 4 methods with dispersion agree on the sign, and span 0.10 eV, or 36% of r²SCAN+rVV10's value. RPBE, without dispersion, has the opposite sign to r²SCAN+rVV10.", "zero_point_term_to_add_eV": {"r²SCAN+rVV10": -0.04}}], "rate_constants": {"about": "log₁₀ of rates in s⁻¹ over one saddle at one site, by harmonic transition-state theory. Each takes its method's energies, and r²SCAN+rVV10's quantum vibrations of the atoms that the zero-point terms cover, with those under 50 cm⁻¹ raised to that. The spread is that of the methods with dispersion. It isn't the whole error, since tunnelling, other paths, anharmonic motion and the other atoms' entropy are left out. None is given where a barrier is too low for the theory, or from a molecule that the method binds by under 3kT. They haven't been checked against measurements, and aren't rates of growth or etching.", "tables": [{"of": "From the surface before the step over the saddle.", "rates": [{"celsius": 100, "log10_per_second": {"r²SCAN+rVV10": -16.8, "CCSD(T) on a cluster": -19.8, "HSE06-D3(BJ)": -18.4, "rev-vdW-DF2": -16.7, "RPBE": -16.8, "ωB97M-V": -19.7}, "spread_in_decades": 3.1}, {"celsius": 200, "log10_per_second": {"r²SCAN+rVV10": -10.7, "CCSD(T) on a cluster": -13.1, "HSE06-D3(BJ)": -11.9, "rev-vdW-DF2": -10.6, "RPBE": -10.7, "ωB97M-V": -12.9}, "spread_in_decades": 2.5}, {"celsius": 300, "log10_per_second": {"r²SCAN+rVV10": -6.7, "CCSD(T) on a cluster": -8.7, "HSE06-D3(BJ)": -7.7, "rev-vdW-DF2": -6.6, "RPBE": -6.7, "ωB97M-V": -8.6}, "spread_in_decades": 2.1}, {"celsius": 400, "log10_per_second": {"r²SCAN+rVV10": -3.9, "CCSD(T) on a cluster": -5.6, "HSE06-D3(BJ)": -4.8, "rev-vdW-DF2": -3.8, "RPBE": -3.9, "ωB97M-V": -5.5}, "spread_in_decades": 1.8}]}, {"of": "Backwards from the path's end over the saddle. The molecule can desorb instead, so this doesn't rank gases by how readily they react.", "rates": [{"celsius": 100, "log10_per_second": {"r²SCAN+rVV10": -1.7, "CCSD(T) on a cluster": -4.4, "HSE06-D3(BJ)": -1.6, "rev-vdW-DF2": -1.3, "RPBE": null, "ωB97M-V": -3.7}, "spread_in_decades": 3.1}, {"celsius": 200, "log10_per_second": {"r²SCAN+rVV10": 1.1, "CCSD(T) on a cluster": -1.0, "HSE06-D3(BJ)": 1.2, "rev-vdW-DF2": 1.5, "RPBE": null, "ωB97M-V": -0.5}, "spread_in_decades": 2.5}, {"celsius": 300, "log10_per_second": {"r²SCAN+rVV10": 3.0, "CCSD(T) on a cluster": 1.2, "HSE06-D3(BJ)": 3.0, "rev-vdW-DF2": null, "RPBE": null, "ωB97M-V": 1.6}}, {"celsius": 400, "log10_per_second": {"r²SCAN+rVV10": 4.3, "CCSD(T) on a cluster": 2.8, "HSE06-D3(BJ)": 4.3, "rev-vdW-DF2": null, "RPBE": null, "ωB97M-V": 3.1}}]}]}, "notes": ["A separate search over sites and conformers found no product of this equation alone that lies more than 0.05 eV below this path's."], "states": {"about": "All of these are r²SCAN+rVV10's, unless a key names another method. An atom's number is its place in the cell, and a bonded neighbour is any atom within about 1.3 times the sum of the covalent radii, which at a saddle can be a mere contact. Energies count from the surface before the step, with any arriving gas far away. An imaginary wavenumber is from DFT's curvature along a direction that the optimiser's model gave, so its size is a lower limit. Stiff vibrations are the harmonic ones above 1300 cm⁻¹, of the atoms around the reacting bonds alone. A slab's gap and edges are those of the whole thin slab at its k-points, surface states and underside included, so they aren't the material's own. Where a molecule has no bound empty level, its LUMO is a state of its box. The dipole is the whole cell's, and is positive where its positive end is on top.", "in_order": [{"state": "the surface before the step", "is": "a minimum", "energy_eV": 0.0, "lengths_Å": {"H95–C101": 5.39, "Ga100–O94": 4.06, "O94–H95": 0.96, "Ga100–C101": 1.92}, "stiff_vibrations_per_cm": [1444, 1448, 3047, 3137, 3152, 3844], "bonded_neighbours_Å": {"O94": "H95 0.96, Si72 1.64", "H95": "O94 0.96", "Ga100": "O90 1.76, O93 1.78, C101 1.92", "C101": "H104 1.09, H102 1.09, H103 1.09, Ga100 1.92"}, "bader_charges_e": {"O94": -1.42, "H95": 0.61, "Ga100": 1.73, "C101": -0.39}, "gap_eV": {"r²SCAN+rVV10": 5.98, "HSE06-D3(BJ)": 6.97}, "band_edges_from_the_vacuum_eV": {"r²SCAN+rVV10": {"highest_filled": -7.72, "lowest_empty": -1.73}, "HSE06-D3(BJ)": {"highest_filled": -8.51, "lowest_empty": -1.54}}, "dipole_e_Å": -0.18}, {"state": "the path's start", "is": "a minimum", "energy_eV": 0.0, "lengths_Å": {"H95–C101": 5.39, "Ga100–O94": 4.07, "O94–H95": 0.96, "Ga100–C101": 1.92}}, {"state": "the saddle", "is": "a saddle", "energy_eV": 2.27, "lengths_Å": {"H95–C101": 1.37, "Ga100–O94": 2.06, "O94–H95": 1.34, "Ga100–C101": 2.12}, "angles_deg": {"O94–H95–C101": 162, "Ga100–C101–H95": 58, "H95–O94–Ga100": 60, "C101–Ga100–O94": 80}, "imaginary_wavenumber_per_cm": 1311, "stiff_vibrations_per_cm": [1436, 1457, 1687, 3004, 3067, 3152], "bonded_neighbours_Å": {"O94": "Si72 1.64, Ga100 2.06", "H95": "C101 1.37, Ga100 1.82", "Ga100": "O90 1.73, O93 1.80, O94 2.06, H95 1.82, C101 2.12, Si72 2.54", "C101": "H103 1.09, H104 1.09, H102 1.10, H95 1.37, Ga100 2.12"}, "bader_charges_e": {"O94": -1.47, "H95": 0.42, "Ga100": 1.9, "C101": -0.5}, "gap_eV": {"r²SCAN+rVV10": 5.73, "HSE06-D3(BJ)": 6.69}, "dipole_e_Å": -0.01}, {"state": "the path's end", "is": "a minimum", "energy_eV": 1.16, "lengths_Å": {"H95–C101": 1.1, "Ga100–O94": 1.84, "O94–H95": 2.7, "Ga100–C101": 2.71}, "stiff_vibrations_per_cm": [1329, 1351, 1561, 1563, 2981, 3082, 3118, 3171], "bonded_neighbours_Å": {"O94": "Si72 1.64, Ga100 1.84", "H95": "C101 1.10", "Ga100": "O90 1.73, O93 1.82, O94 1.84, Si72 2.42", "C101": "H103 1.09, H104 1.09, H102 1.09, H95 1.10"}, "bader_charges_e": {"O94": -1.47, "H95": -0.01, "Ga100": 1.92, "C101": -0.05}, "gap_eV": {"r²SCAN+rVV10": 5.44, "HSE06-D3(BJ)": 6.61}, "dipole_e_Å": -0.17}, {"state": "the surface after the step", "is": "a minimum", "lengths_Å": {"Ga100–O94": 1.84}, "bonded_neighbours_Å": {"O94": "Si72 1.64, Ga100 1.84", "Ga100": "O90 1.72, O93 1.81, O94 1.84, Si72 2.41"}, "bader_charges_e": {"O94": -1.46, "Ga100": 1.91}, "gap_eV": {"r²SCAN+rVV10": 5.18, "HSE06-D3(BJ)": 6.39}, "band_edges_from_the_vacuum_eV": {"r²SCAN+rVV10": {"highest_filled": -7.68, "lowest_empty": -2.5}, "HSE06-D3(BJ)": {"highest_filled": -8.56, "lowest_empty": -2.17}}, "dipole_e_Å": -0.37}, {"state": "the leaving gas", "is": "a molecule of CH₄", "lengths_Å": {"H95–C101": 1.09}, "bonded_neighbours_Å": {"H95": "C101 1.09", "C101": "H95 1.09, H104 1.09, H102 1.09, H103 1.09"}, "bader_charges_e": {"H95": -0.01, "C101": 0.02}, "homo_lumo_gap_eV": {"r²SCAN+rVV10": 9.74, "HSE06-D3(BJ)": 10.18}}]}, "structures": {"about": "Positions in Å of the reacting groups and the atoms that hold them, with the vacuum along +z. The slab is periodic in its plane, so two bonded atoms may be printed a cell apart. The minima and saddles are r²SCAN+rVV10's.", "the path's start": "Si72 8.47 6.50 14.65; O90 7.11 10.57 14.98; O93 8.43 8.09 14.67; O94 7.42 5.77 15.68; H95 6.49 5.96 15.52; Ga100 8.54 9.67 15.48; C101 9.72 10.03 16.95; H102 10.70 10.32 16.58; H103 9.33 10.84 17.57; H104 9.82 9.12 17.55", "the saddle": "Si72 8.75 6.89 14.53; O90 7.13 10.65 15.01; O93 9.28 8.41 14.18; O94 7.59 7.27 15.64; H95 8.12 8.02 16.62; Ga100 8.10 9.23 15.26; C101 8.62 9.09 17.31; H102 9.49 9.72 17.11; H103 7.86 9.65 17.86; H104 9.03 8.30 17.96", "the path's end": "Si72 8.75 6.91 14.51; O90 7.11 10.66 15.06; O93 9.31 8.42 14.10; O94 7.54 7.39 15.50; H95 8.59 9.14 17.28; Ga100 7.90 9.13 15.01; C101 9.30 9.97 17.18; H102 9.81 9.99 16.21; H103 8.79 10.91 17.36; H104 10.07 9.80 17.93"}, "notes_on_the_results": {"doubts": ["The step draws O90 and O94, which are to hold Ga100, from 4.9 to 3.3 Å apart. Its energies include any strain of that, and may be far lower at a closer pair."]}, "run_times": ["search for the lowest product with the learned potential PET-MAD and D3(BJ), 3 runs (104 to 114 atoms): 356 to 706 s each on 16 vCPUs (AMD EPYC, Intel Xeon).", "first guesses at the step's saddles with the learned potential PET-MAD and D3(BJ), 3 runs (104 to 114 atoms): 463 to 548 s each on 16 vCPUs (AMD EPYC, Intel Xeon).", "relaxations with a learned potential, and not DFT, 3 runs (99 to 109 atoms): 13 to 53 s each on one shared H100.", "checks of the proposed structures with the learned potential PET-MAD and D3(BJ), 4 runs (104 to 114 atoms): 50 to 97 s each on 8 vCPUs (AMD EPYC).", "r²SCAN+rVV10 relaxation in our DFT code, with the learned potential PET-MAD choosing the steps, 16 runs (99 to 109 atoms): 45 to 135 s each on 16 vCPUs (AMD EPYC, Intel Xeon).", "r²SCAN+rVV10 single point in our DFT code, with a search for lower electronic states, 19 runs (99 to 109 atoms): 40 to 106 s each on 16 vCPUs (AMD EPYC, Intel Xeon).", "r²SCAN+rVV10 relaxation of a molecule in our DFT code, with the learned potential PET-MAD choosing the steps, 3 runs (5 to 13 atoms): 21 to 44 s each on 8 vCPUs (AMD EPYC, Intel Xeon).", "r²SCAN+rVV10 single point of a molecule in our DFT code, with a search for lower electronic states, 3 runs (5 to 13 atoms): 16 to 51 s each on 8 vCPUs (AMD EPYC, Intel Xeon).", "search for the step's paths with the learned potential PET-MAD and D3(BJ) (104 atoms): 3,403 s on 16 vCPUs (AMD EPYC).", "searches for saddles and their ends with a learned potential, and not DFT, 3 runs (104 atoms): 11 to 161 s each on one shared H100.", "turning groups about their bonds, with no energies: 4 s on 4 vCPUs (AMD EPYC).", "r²SCAN+rVV10 search for saddles and their ends in our DFT code, with the learned potential PET-MAD choosing the steps (104 atoms): 2,538 s on 16 vCPUs (Intel Xeon).", "rev-vdW-DF2 single point of a molecule in our DFT code, with a search for lower electronic states (5 atoms): 18 s on 8 vCPUs (AMD EPYC).", "RPBE single point of a molecule in our DFT code, with a search for lower electronic states (5 atoms): 10 s on 8 vCPUs (AMD EPYC).", "HSE06-D3(BJ) single point of a molecule in our DFT code, with a search for lower electronic states (5 atoms): 17 s on 8 vCPUs (AMD EPYC).", "ωB97M-V single point of a molecule in our DFT code, with a search for lower electronic states (5 atoms): 52 s on 8 vCPUs (AMD EPYC).", "rev-vdW-DF2 single point in our DFT code, with a search for lower electronic states (104 atoms): 43 s on 16 vCPUs (Intel Xeon).", "RPBE single point in our DFT code, with a search for lower electronic states (104 atoms): 28 s on 16 vCPUs (AMD EPYC).", "HSE06-D3(BJ) single point in our DFT code, with a search for lower electronic states (104 atoms): 13 s on one H100.", "ωB97M-V single point in our DFT code, with a search for lower electronic states (104 atoms): 1,318 s on 16 vCPUs (Intel Xeon).", "rev-vdW-DF2 single points on 3 structures in our DFT code, with a search for lower electronic states (104 atoms): 220 s on 16 vCPUs (Intel Xeon).", "RPBE single points on 3 structures in our DFT code, with a search for lower electronic states (104 atoms): 92 s on 16 vCPUs (Intel Xeon).", "HSE06-D3(BJ) single points on 3 structures in our DFT code, with a search for lower electronic states (104 atoms): 1,059 s on 16 vCPUs (Intel Xeon).", "ωB97M-V single points on 3 structures in our DFT code, with a search for lower electronic states (104 atoms): 1,331 s on 16 vCPUs (AMD EPYC).", "r²SCAN+rVV10 force constants by finite differences in our DFT code, 4 runs (99 to 104 atoms): 335 to 886 s each on 16 vCPUs (Intel Xeon).", "r²SCAN+rVV10 force constants by finite differences in our DFT code (5 atoms): 98 s on 8 vCPUs (AMD EPYC).", "single points of a molecule or a capped cluster in HSE06-D3(BJ), ωB97M-V, r²SCAN+rVV10, in a triple-zeta basis, in our DFT code, 5 runs (5 to 15 atoms): 7 to 23 s each on 8 vCPUs (AMD EPYC).", "CCSD(T) of a molecule or a capped cluster in a triple-zeta basis, with MP2 in a quadruple-zeta one, in our DFT code, 4 runs (10 to 15 atoms): 53 to 145 s each on 16 vCPUs (AMD EPYC, Intel Xeon).", "CCSD(T) of a molecule or a capped cluster in a triple-zeta basis, with MP2 in a quadruple-zeta one, in our DFT code (5 atoms): 7 s on 8 vCPUs (AMD EPYC)."]}